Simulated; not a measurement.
{"formula": "Na2NbPN4", "space_group": "I-4", "property": "spin–orbit splittings at the band edges", "method": {"name": "r²SCAN with spin–orbit coupling", "program": "dft", "known_error": "In our tests on 11 semiconductors with no atom heavier than tellurium, r²SCAN's split-off energies were typically 5% under the measured ones (in Carrier and Wei, arXiv:cond-mat/0403409), while its gaps are usually too narrow, and its spin splittings have had only one test against measurement (Sakano et al., arXiv:1205.3005)."}, "notes": ["The bands, and so the gap, were made self-consistent with spin–orbit coupling, with no atom moved.", "Coordinates of k are in the reciprocal axes of the conventional cell.", "The remaining notes are on the crystal's structure and ground state.", "The gap in r²SCAN is typically 20 to 30% too narrow, by our tests."], "values": {"r²SCAN_gap_without_the_coupling_eV": 2.78, "r²SCAN_gap_with_the_coupling_eV": 2.76, "valence_top_at": "near k = (0.06, 0.54, 0.02)", "conduction_bottom_at": "zone-boundary point k = (0, 0, 1)", "valence_spin_splitting_meV": 34, "conduction_spin_splitting_meV": 0, "conduction_spin_splitting_coefficient_α_eV_Å": "under 0.05"}, "structure": {"cell": {"a": 5.195, "c": 8.006}, "sites": [["Na", "2a", 0, 0, 0], ["Na", "2c", 0, 0.5, 0.25], ["Nb", "2b", 0, 0, 0.5], ["P", "2d", 0, 0.5, 0.75], ["N", "8g", 0.136, 0.2767, 0.6343]], "relaxed_in": "r²SCAN", "starting_structure": "a calculated one from the Alexandria database"}, "ground_state": {"method": "r²SCAN", "program": "dft", "energy_above_hull_meV_per_atom": 37, "magnetic_order": "none"}, "notes_on_the_results": {"notes": ["Without the coupling, neither edge is a threefold level that lies clear of the other bands, so no split-off energy is given.", "Spins at the valence edge: the band's two branches lie 34 meV apart. The edge is a valley away from the k-points at which time reversal makes them meet, so it has no linear coefficient.", "Spins at the conduction edge: the band's two branches lie within 1 meV of each other. Near the zone-boundary point k = (0, 0, 1) they have no splitting that is linear in k, or one with a coefficient under 0.05 eV Å. The fit gives about 0.028, which is too small to be resolved here."]}, "run_times": {"this_property": ["r²SCAN+SOC single point with band energies (8 atoms, 72 k-points, with a search for the band edges over many further k-points): 15 s on 16 vCPUs (Intel Xeon)."]}}